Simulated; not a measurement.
{"formula": "BaCu4S3", "space_group": "Cmcm", "property": "point defect", "of": {"defect": "interstitial H"}, "method": {"name": "r²SCAN supercell at one k-point, searched from several starting structures in PBEsol, corrected for its size, and set against HSE06's band edges", "program": "VASP 6.6.1, with our DFT code for the band edges and the permittivity, and pydefect 0.10.1 for the correction", "known_error": "This sort of defect wasn't checked systematically, but donors' levels deeper than 0.1 eV were 0.4 eV from measured ones on average, and anion vacancies' 0.6 eV; formation energies were 0.5 eV off for Schottky and Frenkel pairs, nearly all in halides, and a like calculation of neutral oxygen vacancies was 0.8 eV off."}, "notes": ["Charges from +1 to −1 were calculated, in a supercell of 80 atoms whose images lie 10.1 Å apart. There, at one mean-value k-point, away from Γ, VASP relaxed 13 defect structures with PBEsol, and then, with r²SCAN, the best at each charge that the defect held. A relaxation stops, often at its first step in the second functional, once it is predicted to gain under 4 meV more in the first or 8 meV in the second, and that gain is counted. One that runs out of steps may have up to 50 meV left. The size correction (after Kumagai and Oba) uses a static permittivity of 14 to 29 by axis, from our DFT code's perturbation theory with r²SCAN. That functional gives this crystal a direct gap of only 0.46 eV, so the permittivity is a rough one, from a coarse k-mesh that avoids the points of high symmetry.", "Only its likeliest places were calculated, so a lower one may have been missed. Only the nearest neighbours are listed, so longer bonds may be left out.", "The remaining notes are on the crystal's structure and ground state.", "r²SCAN puts Cu's and Ag's filled d levels too high, so such a compound's gap is typically 0.6 to 1.1 eV too narrow, and can close."], "caution": "Some of these results are doubtful; see the notes after them.", "structure": {"cell": {"a": 3.93, "b": 14.476, "c": 10.099}, "sites": [["Ba", "4c", 0, 0.2544, 0.25], ["Cu", "8f", 0, 0.092, 0.5218], ["Cu", "8f", 0, 0.5026, 0.1267], ["S", "4c", 0, 0.9422, 0.25], ["S", "8f", 0, 0.3504, 0.5513]], "relaxed_in": "r²SCAN", "starting_structure": "a measured one from the Crystallography Open Database"}, "values": {"stable_charges": null, "transition_levels": null, "formation_energy_with_fermi_level_at_valence_band_top_eV": null, "formation_energy_with_fermi_level_in_mid_gap_eV": null}, "ground_state": {"method": "r²SCAN", "program": "our DFT code", "energy_above_hull_meV_per_atom": 9, "magnetic_order": "none"}, "notes_on_the_results": {"notes": ["The band edges are HSE06's, by our DFT code, 0.9 eV apart. Aligned by the mean electrostatic potential, HSE06's valence-band top lies 0.63 eV below r²SCAN's, and its conduction-band bottom 0.08 eV above r²SCAN's, whose gap is 0.18 eV with the supercell's settings. Unless it is said below, a deep level stays put while those edges move, so its depth changes by that edge's shift.", "The defect's levels aren't settled, since at a charge of −1 the whole cell rearranged. Started from the same rearrangement, the perfect supercell falls by 0.14 eV in PBEsol, so at the search's rough settings the crystal itself isn't stable.", "The study goes on without counting those runs of the defect, so none of the numbers below is settled. Started from the distortion around one of the defect's states, the perfect supercell falls by 0.11 eV in PBEsol, and each state's energy may hold a gain of that kind. As the Fermi level rises through the gap, the defect's charge goes from +1 to −1. (+1/−1) lies 0.76 eV above the valence-band top and 0.12 eV below the conduction-band bottom. It takes more than one electron at once (negative U), and there the charge 0 lies 0.11 eV higher by a hydrogen-like estimate.", "At a charge of +1, it has 1 S at 1.38 Å, and one Cu atom has moved 1.0 Å off its site. At a charge of −1, it has 1 Cu at 1.61 Å and 2 Ba at 2.33 Å.", "Formation energy, not settled: 1.41 eV with the Fermi level in mid-gap (0.97 eV at the valence-band top and 1.61 eV at the conduction-band bottom), under the conditions of growth that favour the defect most, with a chemical potential, counted from the element at 0 K, of −0.71 eV for H, in equilibrium with H₂ gas at 1000 K and 1 bar. Steam and other gaseous compounds are counted only as solids at 0 K, so in a crystal that hydrogen reduces easily the true energy is higher. From H₂ gas at 1000 K and 1 bar, whatever else that would form, H⁺ costs 0.97 eV with the Fermi level at the valence-band top.", "At a charge of −1 at least one starting structure didn't settle, or rearranged the whole cell, and is left out.", "These further numbers aren't settled. Another state at a charge of −1 isn't counted, since the whole cell rearranged. If it is counted, then by r²SCAN's own states, at +1 and −1, (+1/−1) lies 0.24 eV below the conduction-band bottom. A rearranged cell's energy may include the 0.14 eV that the perfect supercell gains too."]}, "run_times": {"this_property": ["Our DFT code, r²SCAN single point (16 atoms, 48 k-points): 18 s on 4 vCPUs (AMD EPYC).", "Our DFT code, HSE06 single point with band energies (16 atoms, 81 k-points, bands at 1 k-point): 3.9 min on 16 vCPUs (AMD EPYC).", "Our DFT code, HSE06 single point (16 atoms, 81 k-points): 3.2 min on 16 vCPUs (AMD EPYC).", "Our DFT code, r²SCAN single point with band energies (16 atoms, 81 k-points, bands at 4 k-points): 20 s on 4 vCPUs (AMD EPYC).", "Our DFT code, r²SCAN DFPT permittivity and Born charges with their ground state (16 atoms, 48 k-points): 6.2 min on 16 vCPUs (AMD EPYC).", "Our DFT code, r²SCAN DFPT Γ-point phonons with their ground state (16 atoms, 48 k-points): 50 min on 16 vCPUs (AMD EPYC).", "pydefect, finite-size charge corrections, 14 runs: 2 to 5 s each on 4 vCPUs, summing to 43 s.", "Its runs, timed or not, include those on the perfect crystal, and any on an element, but not those behind its hull of competing phases."]}}